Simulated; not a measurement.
{"formula": "LiNiP4O12", "space_group": "Cc", "property": "relaxed structure and formation energy", "method": {"name": "r²SCAN+U (U = 2.4 eV on Ni)", "program": "dft", "known_error": "On oxides and halides with a U in our tests, it missed measured formation enthalpies by 0.03 eV per atom and volumes by 1% on average. Its competing phases and elements may have used any of our builds. Put on one zero, their energies agreed within 0.13 meV per atom in nine of ten, but about one magnetic run in fifty ended in another state."}, "notes": ["A learned potential took the relaxation's first steps, and DFT finished it. No distortion of lower symmetry was looked for, except any that an order of spins or orbitals brings, so the crystal may be unstable against one.", "The hull is built from a list of measured and predicted phases of these elements, in the same method. Most of those were relaxed by a learned potential and then loosely by DFT, which in a few left the potential's cell as it was.", "The energies of the metals with a U, and of O₂, F₂ and Cl₂, each have a shift that is fitted to measured formation enthalpies.", "A label such as P1 counts that element's sites, in the structure's order.", "The formation energy is relative to bcc Li, Ni's fitted energy, black P (measured enthalpies usually start from red P or else from white P, which lies higher) and O₂'s fitted energy.", "Its gap is called direct or indirect in the zone of the magnetic cell, which is twice as large as the crystal's primitive cell and folds its bands.", "In our tests on oxides, the gap in r²SCAN with a U missed measured ones by 0.5 eV on average, and was about as often too wide as too narrow.", "r²SCAN+U can choose the wrong magnetic order, or give one to a crystal that really has none."], "caution": "Some of these results are doubtful; see the notes after them.", "structure": {"cell": {"a": 9.287, "b": 13.202, "c": 7.438, "beta": 100.49}, "sites": [["Li", "4a", 0.0054, 0.1458, 0.0165], ["Ni", "4a", 0.1863, 0.3664, 0.4438], ["P", "4a", 0.0647, 0.4206, 0.0234], ["P", "4a", 0.0902, 0.1674, 0.6164], ["P", "4a", 0.2736, 0.1543, 0.3605], ["P", "4a", 0.3281, 0.4244, 0.8613], ["O", "4a", 0.0615, 0.27, 0.5247], ["O", "4a", 0.0503, 0.3632, 0.1904], ["O", "4a", 0.0811, 0.4661, 0.543], ["O", "4a", 0.1028, 0.1575, 0.8143], ["O", "4a", 0.1667, 0.1196, 0.2038], ["O", "4a", 0.1937, 0.3749, 0.9343], ["O", "4a", 0.2303, 0.1198, 0.5505], ["O", "4a", 0.3119, 0.2675, 0.3776], ["O", "4a", 0.3092, 0.4617, 0.3493], ["O", "4a", 0.3459, 0.3714, 0.6901], ["O", "4a", 0.4264, 0.0997, 0.3668], ["O", "4a", 0.4616, 0.4067, 0.0205]], "relaxed_in": "r²SCAN+U (U = 2.4 eV on Ni)", "before_relaxation": {"source": "a calculated one from the Alexandria database", "space_group": "Cc", "cell": {"a": 9.368, "b": 14.197, "c": 7.566, "beta": 102.12}, "sites": [["Li", "4a", 0, 0.1433, 0], ["Ni", "4a", 0.1844, 0.3708, 0.4458], ["P", "4a", 0.0642, 0.4224, 0.023], ["P", "4a", 0.0893, 0.1735, 0.6096], ["P", "4a", 0.2794, 0.1662, 0.3613], ["P", "4a", 0.3287, 0.4266, 0.8621], ["O", "4a", 0.0565, 0.2708, 0.531], ["O", "4a", 0.0588, 0.3669, 0.1907], ["O", "4a", 0.0707, 0.4721, 0.5378], ["O", "4a", 0.1122, 0.1607, 0.809], ["O", "4a", 0.1687, 0.139, 0.1984], ["O", "4a", 0.1922, 0.3824, 0.9317], ["O", "4a", 0.2282, 0.13, 0.5419], ["O", "4a", 0.3238, 0.2693, 0.386], ["O", "4a", 0.3245, 0.4672, 0.3618], ["O", "4a", 0.3402, 0.376, 0.6905], ["O", "4a", 0.424, 0.1054, 0.3695], ["O", "4a", 0.4625, 0.3982, 0.0197]]}}, "values": {"formation_energy_eV_per_atom": -2.204, "energy_above_hull_meV_per_atom": 52, "band_gap_eV": 0.95, "gap_is_direct": true, "least_direct_gap_eV": 0.95, "density_g_per_cm3": 2.83, "volume_Å3_per_atom": 12.45, "magnetic_order": "antiferromagnetic", "kind_of_order_is_decided_in_this_method": true, "net_moment_μB_per_formula_unit": 0.0, "dimensions_of_bonding": 3, "is_polar": true, "nearest_neighbours_Å": {"P–O": 1.46, "Ni–O": 1.87, "Li–O": 1.88}, "neighbours": {"Li": "5 O (2 at 1.88 to 1.90 and 3 at 2.15 to 2.46 Å, the nearest two 100° apart)", "Ni": "6 O at 1.87 to 2.14 Å [NiO₆ octahedron, uneven bonds, angles 83 to 97°]", "P1, P2, P3 and P4": "4 O at 1.46 to 1.61 Å", "O1, O2 and O3": "1 P at 1.48 to 1.52 Å and 1 Ni at 1.87 to 2.07 Å (P–O–Ni 128 to 135°)", "O4 and O5": "1 P at 1.46 Å and 1 Li at 1.88 to 1.90 Å", "O6, O7 and O11": "2 P at 1.58 to 1.60 Å (120 to 134° apart)", "O8 and O9": "1 P at 1.51 to 1.54 Å, 1 Ni at 1.88 to 1.92 Å (P–O–Ni 124 to 134°) and 1 Li at 2.22 to 2.46 Å", "O10": "1 P at 1.49 Å, 1 Ni at 2.14 Å and 1 Li at 2.15 Å", "O12": "2 P at 1.57 and 1.61 Å (148° apart)"}, "shortest_distances_of_other_pairs_Å": {"Li–Ni": 2.92}, "lowest_mixture_of_other_formulas": [{"formula": "LiNiP3O9", "space_group": "P2_12_12_1", "share_of_atoms": 0.778, "formation_energy_eV_per_atom": -2.344, "structure_is_from": "the Materials Project"}, {"formula": "P2O5", "space_group": "Pnma", "share_of_atoms": 0.194, "formation_energy_eV_per_atom": -2.224, "structure_is_from": "the Materials Project"}, {"formula": "O2", "share_of_atoms": 0.028}], "energy_above_that_mixture_meV_per_atom": 52}, "notes_on_the_results": {"notes": ["Through its 5 O, Li shares a face with 1 Ni, and corners with 5 P. Through its 6 O, Ni shares a face with 1 Li, and corners with 6 P. Through its 4 O, each P shares corners with 0 to 2 Li, 1 to 2 Ni and 2 P (P–O–P 120 to 148°).", "No other structure of this formula was found to lie lower.", "Occupations of the d shells' natural orbitals, out of 1 for each spin, with U = 2.4 eV on Ni: Ni, majority 1.00 × 3, 0.99, 0.60 and minority 1.00 × 3, 0.29, 0.18.", "The electrons with a U may settle in several states, and this is the lowest that a search found in this cell."]}, "run_times": {"relaxation_and_ground_state": ["The learned potential PET-OMat, first guess at the structure, which DFT may not use (36 atoms): 24 s on 4 vCPUs (AMD EPYC).", "r²SCAN+U single point, 26 runs: from 8 s (72 atoms, 6 k-points, spin-polarised, light settings) to 3.4 min (72 atoms, 32 k-points, spin-polarised, light settings) on 16 vCPUs, summing to 22 min.", "r²SCAN+U search for the lowest filling of the orbitals, 2 runs (36 atoms, spin-polarised, light settings): 2.3 min (8 k-points) and 8.7 min (6 k-points) on 4 vCPUs (Intel Xeon).", "r²SCAN+U search for the lowest filling of the orbitals (72 atoms, 4 k-points, spin-polarised, light settings): 50 s on 16 vCPUs (Intel Xeon).", "r²SCAN+U relaxation, 3 runs (36 atoms, spin-polarised): from 54 s (48 k-points, 2 steps) to 3.2 min (80 k-points, 11 steps) on 16 vCPUs (Intel Xeon), summing to 7.0 min.", "r²SCAN+U single point with band energies, 3 runs (72 atoms, 40 k-points, spin-polarised): from 1.9 min (bands at 17 k-points) to 2.5 min (bands at 10 k-points) on 16 vCPUs, summing to 6.7 min.", "Together these used 11 vCPU-hours."]}}